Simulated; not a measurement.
{"formula": "FeSn2(BO3)2", "space_group": "C2/m", "property": "band gap and magnetic moments under pressure", "method": {"name": "r²SCAN+U+rVV10 (U = 2.5 eV on Fe), from cells of slightly less and more volume with the shape and atoms relaxed, at 0 K", "program": "dft", "known_error": "In our tests of r²SCAN on nine mostly stiff crystals without moments, the gap's dE/d ln V was on average 1.0 eV from the measured one and its dE/dP 7 meV per GPa, though a soft crystal's error per GPa can be many times that, and those tests say nothing of a magnet's slopes."}, "notes": ["Its molecules, chains or layers are only weakly bound to one another, so the modulus, and any slope per GPa, is rough.", "The slopes leave out spin–orbit coupling, which can change them.", "The remaining notes are on the crystal's structure and ground state.", "In our tests on oxides, the gap in r²SCAN with a U missed measured ones by 0.5 eV on average, and was about as often too wide as too narrow.", "r²SCAN+U+rVV10 can choose the wrong magnetic order, or give one to a crystal that really has none."], "caution": "The crystal's structure or ground state is in some doubt; see the notes after the results.", "values": {"gap_slope_with_pressure_meV_per_GPa": -191, "gap_slope_with_log_volume_eV": 6.4, "least_direct_gap_slope_with_log_volume_eV": 6.3, "log_moment_slope_with_log_volume": 0.01, "hydrostatic_bulk_modulus_GPa": 33.5}, "structure": {"cell": {"a": 8.021, "b": 5.64, "c": 6.283, "beta": 96.93}, "sites": [["Fe", "2a", 0, 0, 0], ["Sn", "4i", 0.2901, 0, 0.6714], ["B", "4i", 0.3982, 0, 0.1517], ["O", "4i", 0.2568, 0, 0.0064], ["O", "8j", -0.0192, 0.2938, 0.2241]], "relaxed_in": "r²SCAN+U+rVV10 (U = 2.5 eV on Fe)", "starting_structure": "a calculated one from the Open Quantum Materials Database"}, "ground_state": {"method": "r²SCAN+U+rVV10", "program": "dft", "energy_above_hull_meV_per_atom": 152, "band_gap_eV": 1.5, "band_gap_with_spin_orbit_eV": 1.49, "magnetic_order": "antiferromagnetic"}, "notes_on_the_results": {"notes": ["With 2% less and more volume (steps of 0.02 in ln V), and the shape and atoms relaxed, in the same magnetic order, the pressure changes by +0.74 and −0.60 GPa, which is a bulk modulus of 33.5 GPa. Each 1% of volume changes a by 0.11%, b by 0.20% and c by 0.67%, and the angles too.", "The r²SCAN+U+rVV10 gap changes by −129 meV when squeezed and by +127 meV when stretched, so dE/d ln V is 6.40 eV and dE/dP is −191.2 meV per GPa.", "The least direct gap changes by −127 meV when squeezed and by +125 meV when stretched, so its dE/d ln V is 6.30 eV and its dE/dP is −188.2 meV per GPa.", "The integral of the spin density's size, which is 0.36 μB per atom, changes by −0.02% when squeezed and by +0.02% when stretched, so d ln m/d ln V is 0.01.", "The remaining notes are on the crystal's structure and ground state.", "The crystal's relaxation moved far from the starting structure."]}, "run_times": {"this_property": ["r²SCAN+U+rVV10 relaxation in a fixed cell, 11 runs (22 atoms, 140 k-points, spin-polarised): from 40 s (2 steps) to 2.5 min (6 steps) on 16 vCPUs (AMD EPYC), summing to 18 min.", "r²SCAN+U+rVV10 single point with band energies, 3 runs (22 atoms, 140 k-points, bands at 84 k-points, spin-polarised): 30 to 56 s each on 16 vCPUs (AMD EPYC), summing to 2.1 min.", "Together these used 5.2 vCPU-hours."]}}